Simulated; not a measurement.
{"property": "adsorption energy", "adsorbate": "SiMe3(NMe2)", "adsorbate_name": "(dimethylamino)trimethylsilane", "adsorbate_formula": "C5H15NSi", "surface": "bare NiSi(010), in the setting Pnma, whose b is the shortest axis", "series": ["Adsorption of trimethylsilyl compounds, Me3SiX, on bare NiSi(010), in the setting Pnma, whose b is the shortest axis, changing the group X", "Adsorption of SiMe3(NMe2) on bare silicides and aluminides, changing the compound"], "definition": "The energy of the slab with one adsorbate, less those of the relaxed clean slab and the free adsorbate, so that a negative one means binding. It has no zero-point, thermal or spin–orbit term.", "method": "Plane-wave PAW DFT, with a dipole correction and Gaussian smearing of 0.2 eV, extrapolated to none. r²SCAN+rVV10 relaxed the slabs at a cutoff of 570 eV with a shifted 2×2 mesh, and their energies are single points with a shifted 3×3 mesh. rev-vdW-DF2 and vdW-DF2 each relaxed the lowest structure and its references again, with no search of its own (so a looser form may be lower in it) and with the slab scaled to its own lattice, at 510 eV (570 for vdW-DF2). The free adsorbate is in a box, at Γ with 0.01 eV of smearing, relaxed from a conformer that the learned potential OrbMol chose. The DFT code's cutoffs are the middle of a smooth edge, and its single points have its search for lower electronic states. The slab's runs have no spin.", "slab": "The slab was cut from the bulk crystal, with 5 atomic layers. The lowest 2 are held at the bulk's places. Its cell has 40 Ni and 40 Si, and one adsorbate on one side, which is 0.89 per nm².", "search": "The learned potential PET-MAD with D3 and another learned potential proposed poses from 240 starts and 48 further moves. DFT took a few steps in 10 trials, and went on to relax 4. The search was for the whole molecule, and didn't look for its reactions, whose products may lie much lower. Starts were put in contact, so a barrier may lie between the gas and a structure here.", "known_errors": "This sort of face wasn't checked against measurements. On others r²SCAN+rVV10 mostly bound small adsorbates too strongly, with mean errors of 23% for atoms, radicals and CO on bare metals, 31% for other molecules there and 41% on bare conducting compounds. Against the RPA on its own structures, on Cu, Ru, Mo and TiN, r²SCAN+rVV10 bound molecules more strongly by 0.42 eV on average (44%, in 38 cases), and atoms and radicals by 0.45 eV (12%, in 17). rev-vdW-DF2 did so by 21% and 13%. In 70 random cases, two searches that were at least as thorough as this one differed by over 0.05 eV in five (by up to 1.2 eV, or about 50%), and in a sixth only one of them found a minimum with the molecule whole. So a lower structure is missed in a few per cent or more. In 25 cases, 1.3 to 2 times the area moved the energy by 0.02 eV on average (1%), and 0.19 at most. On ten metallic faces two more held layers moved CO's and O's energies by 0.06 eV on average (2%), and by 0.13 at most.", "notes": ["This five-layer slab takes a (1×2) distortion of up to 0.5 Å, which is calculated and not a measured one, and an adsorbate can change it.", "The energies here count from a higher, metastable form."], "doubts": ["Some of these results are doubtful; see the notes after them."], "adsorption_energy_eV": {"r²SCAN+rVV10": -1.55, "rev-vdW-DF2": -1.32, "vdW-DF2": -0.68}, "agreement": "The 3 functionals agree on the sign. They span 0.87 eV, or 56% of r²SCAN+rVV10's value.", "log10_of_the_desorption_rate_per_s": {"about": "Only an estimate, which takes the binding energy for the barrier. Its prefactor of 1e16 per second is assumed, and could be off by two or three powers of ten. Each 0.1 eV of error in the energy is about another, and r²SCAN+rVV10 mostly binds too strongly, so the true rate is probably higher, and may lie outside the range. A reaction may come first.", "150 °C": {"r²SCAN+rVV10": -2, "range_over_the_functionals": [-2, 8]}, "300 °C": {"r²SCAN+rVV10": 2, "range_over_the_functionals": [2, 10]}}, "in_r²SCAN+rVV10": {"geometry": {"about": "A bond here is a distance within 0.4 Å of the sum of two covalent radii, or 0.3 Å with H.", "binding": "Its N is bonded to 1 Si of the surface.", "bonds_to_the_surface": {"adsorbate N (which had bonds to 2 C and 1 Si) to surface Si": {"ang": [2.02], "bond_index_ICOBI": [0.55]}}, "height_of_its_lowest_N_over_the_outermost_Ni_and_Si_ang": 2.12, "its_most_changed_bonds_free_and_adsorbed_ang": {"Si–N": [[1.735, 1.865]], "C–N": [[1.449, 1.494], [1.449, 1.492]], "Si–C": [[1.877, 1.852], [1.869, 1.853], [1.869, 1.87]]}, "angles_free_and_adsorbed_deg": {"at its bonded N": [[111.6, 120.0, 120.1], [106.9, 107.6, 108.0]]}, "largest_move_in_the_slab_but_for_H_ang": {"Si": 0.15}, "shortest_distance_to_its_periodic_images_ang": 5.1}, "parts_of_the_energy_eV": {"straining_the_slab": 0.08, "straining_the_adsorbate": 0.39, "between_its_periodic_images_without_the_slab": -0.01, "joining_the_two_in_those_shapes": -2.01}, "rVV10's_term_within_the_whole_eV": -0.65, "bader_charges_e": {"net_on_the_adsorbate's_atoms": -0.09, "at_its_closest_bonds_before_and_after": {"adsorbate N (which had bonds to 2 C and 1 Si)": [-1.51, -1.58], "surface Si": [0.28, 0.67]}}, "dipole_of_the_free_adsorbate_debye": 0.21, "work_function_clean_and_covered_eV": [4.81, 3.28], "other_relaxed_structures": [{"binding": "Its N is bonded to 1 Si of the surface.", "closest_bonds": ["adsorbate N (which had bonds to 2 C and 1 Si) to surface Si, 2.05 Å"], "energy_from_the_same_zero_eV": -1.43}, {"binding": "Its N is bonded to 1 Ni of the surface.", "closest_bonds": ["adsorbate N (which had bonds to 2 C and 1 Si) to surface Ni, 2.13 Å"], "energy_from_the_same_zero_eV": -1.18}], "structure": {"about": "In Å, from the slab's nearest atom, with z along the outward normal.", "cell_ang": [[10.179, 0.0, 0.0], [0.0, 11.095, 0.0], [0.0, 0.0, 28.0]], "adsorbate": ["Si -0.62 -0.61 3.09", "C 0.14 -2.30 3.17", "H 1.10 -2.29 3.71", "H -0.54 -2.96 3.71", "H 0.31 -2.74 2.19", "C -0.50 0.17 4.79", "H -0.92 -0.54 5.50", "H -1.08 1.09 4.87", "H 0.52 0.38 5.11", "C -2.40 -0.60 2.58", "H -2.77 0.38 2.29", "H -3.01 -0.95 3.43", "H -2.64 -1.30 1.76", "C -0.01 1.88 2.25", "N 0.35 0.47 1.93", "C 1.80 0.29 2.24", "H -1.09 2.02 2.17", "H 0.47 2.55 1.53", "H 0.32 2.14 3.25", "H 1.97 0.44 3.31", "H 2.39 1.01 1.68", "H 2.11 -0.72 1.95"], "nearest_atoms_of_the_slab": ["Si 0.00 0.00 0.00", "Ni -1.70 -1.48 -0.15", "Ni 0.84 4.15 -0.22", "Ni 0.87 -2.20 -0.30", "Ni 3.39 -1.45 -0.21", "Si 2.57 2.77 -0.26", "Ni -4.21 -2.22 -0.28", "Si -2.58 2.71 -0.09", "Si 0.14 -4.73 -0.21", "Si -2.42 -3.72 -0.21", "Ni 0.94 1.64 -1.51", "Si -5.10 -0.03 -0.17", "Si -0.69 3.27 -1.60", "Ni 3.51 1.06 -1.57", "Si -3.18 -0.59 -1.61", "Si 2.67 -3.68 -0.21", "Si 1.87 -0.54 -1.58", "Ni -1.67 4.91 -0.24", "Ni -1.58 1.06 -1.44"]}}, "as_the_other_functionals_relaxed_it": {"rev-vdW-DF2": {"lattice_longer_by_percent": 0.9, "binding": "Its N is bonded to 1 Si of the surface. Within the slab 4 Ni–Si bonds formed.", "bond_from_its_N_to_Si_ang": 2.05, "clean_slab's_largest_move_from_r²SCAN+rVV10's_scaled_one_ang": 0.5}, "vdW-DF2": {"lattice_longer_by_percent": 4.0, "binding": "No atom of it is within bonding distance of the surface, and it has no ordinary hydrogen bond.", "distance_from_its_N_to_Si_ang": 2.94, "clean_slab's_largest_move_from_r²SCAN+rVV10's_scaled_one_ang": 0.5}}, "orbital_levels_from_the_vacuum_eV": {"about": "An empty level within 1.2 eV of the vacuum is left out.", "r²SCAN+rVV10": {"free_adsorbate": {"highest_filled": -4.97}}}, "notes_on_the_results": {"doubts": ["In rev-vdW-DF2 an atom of the slab far from the adsorbate moved by 0.3 Å, so that value may depend on the size of the cell, and compare two forms of the slab."]}, "runs_below": "They are those on the slab with its adsorbate, and any that ran out of memory. The references' had like inputs, and are left out with their warnings. The first steps were stopped after six on purpose, which the DFT code can call a failure.", "run_times": ["relaxations with a learned potential, and not DFT (102 atoms): 47 s on one shared H100.", "search for poses with the learned potential PET-MAD-S 1.6.0 and D3 (102 atoms): 1,255 s on 16 vCPUs (AMD EPYC).", "r²SCAN+rVV10 first steps from several poses in the DFT code, 3 runs (102 atoms): 448 to 1,011 s each on 8 vCPUs (AMD EPYC, Intel Xeon).", "r²SCAN+rVV10 relaxation, 4 runs (102 atoms): 57 to 356 s each on 8 vCPUs (AMD EPYC, Intel Xeon).", "run in the DFT code that needed more memory: 366 s on 8 vCPUs (AMD EPYC).", "r²SCAN+rVV10 single point (102 atoms): 268 s on 16 vCPUs (AMD EPYC).", "r²SCAN+rVV10 single point, 2 runs (102 atoms): 279 to 469 s each on 8 vCPUs (AMD EPYC, Intel Xeon).", "rev-vdW-DF2 relaxation (102 atoms): 299 s on 8 vCPUs (AMD EPYC).", "rev-vdW-DF2 single point (102 atoms): 73 s on 8 vCPUs (AMD EPYC).", "vdW-DF2 relaxation (102 atoms): 556 s on 8 vCPUs (AMD EPYC).", "vdW-DF2 single point (102 atoms): 91 s on 8 vCPUs (AMD EPYC)."]}